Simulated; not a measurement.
{"formula": "Cu5In", "space_group": "P4/mmm", "property": "plasma frequency and Fermi velocity", "method": {"name": "r²SCAN", "program": "The DFT code and BoltzTraP2 26.3.1", "known_error": "In our tests on 28 metals, its plasma frequencies missed the measured ones by 13% in the median and were mostly too high, most of all in the magnets Fe and FeSn, at 1.7 and 2.6 times the measured."}, "notes": ["BoltzTraP2 interpolated the bands from 612 irreducible k-points. The sums over the Fermi surface are at 300 K, without spin–orbit coupling. The plasma frequency is Drude's, unscreened. All electrons are taken to have one mean free path λ, which isn't calculated. Correlations that make electrons heavier are left out."], "caution": "The crystal's structure or ground state is in some doubt; see the notes after the results.", "values": {"plasma_frequency_eV": 8.22, "rms_fermi_velocity_1e5_m_per_s": 10.7, "resistivity_times_mean_free_path_1e-16_ohm_m2": 8.0, "lowest_plasma_frequency_eV": 8.06, "highest_plasma_frequency_eV": 8.31, "resistivity_times_mean_free_path_along_best_axis_1e-16_ohm_m2": 7.82, "resistivity_times_mean_free_path_along_worst_axis_1e-16_ohm_m2": 8.37}, "structure": {"cell": {"a": 3.016, "c": 8.664}, "sites": [["Cu", "1a", 0, 0, 0], ["Cu", "2g", 0, 0, 0.2976], ["Cu", "2h", 0.5, 0.5, 0.1499], ["In", "1d", 0.5, 0.5, 0.5]], "relaxed_in": "r²SCAN", "starting_structure": "a calculated one from the Alexandria database"}, "ground_state": {"method": "r²SCAN", "program": "dft", "energy_above_hull_meV_per_atom": 69, "magnetic_order": "none"}, "notes_on_the_results": {"notes": ["The plasma frequency is 8.31 eV in the ab plane and 8.06 along c, with a root mean square of 8.22. On their own k-mesh, these sums have 0.30 states per eV and atom at the Fermi level.", "The resistivity times λ is 7.82 × 10⁻¹⁶ Ω m² in the ab plane and 8.37 along c, with a harmonic mean of 8.00.", "The remaining notes are on the crystal's structure and ground state.", "Another structure of this formula, one from Alexandria in space group P-62m, lies 34 meV per atom below the crystal."]}, "run_times": {"this_property": ["r²SCAN single point with band energies, 4 runs (6 atoms, 588 k-points): from 14 s (bands at 105 k-points) to 26 s (bands at 320 k-points) on 4 vCPUs (Intel Xeon), summing to 83 s.", "r²SCAN single point with band energies (6 atoms, 588 k-points, bands at 612 k-points): 8 s on 16 vCPUs (Intel Xeon).", "BoltzTraP2, band interpolation and Boltzmann transport, 3 runs (6 atoms): from 11 s (4 bands, 105 irreducible k-points) to 13 s (6 bands, 612 irreducible k-points) on 4 vCPUs (AMD EPYC), summing to 37 s.", "Together these used 10 vCPU-minutes."]}}